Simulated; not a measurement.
{"formula": "C17H14O6", "space_group": "P-1", "property": "spin–orbit splittings at the band edges", "method": {"name": "r²SCAN with spin–orbit coupling", "program": "dft", "known_error": "In our tests on 11 semiconductors with no atom heavier than tellurium, r²SCAN's split-off energies were typically 5% under the measured ones (in Carrier and Wei, arXiv:cond-mat/0403409), while its gaps are usually too narrow, and its spin splittings have had only one test against measurement (Sakano et al., arXiv:1205.3005)."}, "notes": ["The bands, and so the gap, were made self-consistent with spin–orbit coupling, with no atom moved.", "The crystal has an inversion, which with time reversal keeps every level twofold, so no band's spins are split.", "Coordinates of k are in the reciprocal axes of the conventional cell.", "The remaining notes are on the crystal's structure and ground state.", "In a crystal of molecules, the gap in r²SCAN+rVV10 was typically 35 to 45% narrower than by G₀W₀ in our tests."], "structure": {"cell": {"a": 6.746, "b": 6.998, "c": 14.567, "alpha": 82.31, "beta": 88.89, "gamma": 77.04}, "sites": [["C", "2i", 0.0198, 0.2871, 0.2001], ["C", "2i", 0.0382, 0.7783, 0.1236], ["C", "2i", 0.0363, 0.7289, 0.9579], ["C", "2i", 0.0697, 0.2215, 0.9575], ["C", "2i", 0.0614, 0.1703, 0.7962], ["C", "2i", 0.0904, 0.3048, 0.3575], ["C", "2i", 0.1168, 0.6167, 0.6276], ["C", "2i", 0.1608, 0.2553, 0.2714], ["C", "2i", 0.1879, 0.6384, 0.7878], ["C", "2i", 0.2408, 0.6606, 0.95], ["C", "2i", 0.2566, 0.5875, 0.7], ["C", "2i", 0.2833, 0.7035, 0.4885], ["C", "2i", 0.2739, 0.1165, 0.7964], ["C", "2i", 0.2831, 0.1725, 0.9555], ["C", "2i", 0.2848, 0.0785, 0.637], ["C", "2i", 0.3283, 0.6128, 0.864], ["C", "2i", 0.3836, 0.1202, 0.8762], ["H", "2i", -0.0269, 0.1709, 0.7349], ["H", "2i", 0.1687, 0.3552, 0.4757], ["H", "2i", 0.2027, 0.7359, 0.125], ["H", "2i", 0.1826, 0.8505, 0.4738], ["H", "2i", 0.1777, -0.0186, 0.6401], ["H", "2i", 0.2045, 0.2319, 0.6172], ["H", "2i", 0.3206, 0.1966, 0.2606], ["H", "2i", 0.3305, 0.643, 0.4245], ["H", "2i", 0.3383, 0.6325, 0.0107], ["H", "2i", 0.3695, 0.18, 0.0162], ["H", "2i", 0.4169, 0.7115, 0.5276], ["H", "2i", 0.4028, 0.0351, 0.5871], ["H", "2i", 0.4517, 0.9173, 0.1263], ["H", "2i", 0.4801, 0.4866, 0.2505], ["O", "2i", 0.0919, 0.2429, 0.1157], ["O", "2i", 0.1754, 0.5689, 0.5407], ["O", "2i", 0.2254, 0.2736, 0.428], ["O", "2i", 0.3868, 0.0591, 0.7233], ["O", "2i", 0.454, 0.5147, 0.6871], ["O", "2i", 0.4828, 0.4509, 0.1463]], "relaxed_in": "r²SCAN+rVV10", "starting_structure": "a measured one from the Crystallography Open Database"}, "values": {"r²SCAN_gap_without_the_coupling_eV": 2.43, "r²SCAN_gap_with_the_coupling_eV": 2.43, "valence_top_at": "zone-boundary point k = (0.5, 0.5, 0.5)", "conduction_bottom_at": "zone-boundary point k = (0.5, 0.5, 0)", "valence_spin_splitting_meV": 0, "valence_spin_splitting_coefficient_α_eV_Å": 0, "conduction_spin_splitting_meV": 0, "conduction_spin_splitting_coefficient_α_eV_Å": 0}, "ground_state": {"method": "r²SCAN+rVV10", "program": "dft", "energy_above_hull_meV_per_atom": 246, "magnetic_order": "none"}, "notes_on_the_results": {"notes": ["Without the coupling, neither edge is a threefold level that lies clear of the other bands, so no split-off energy is given.", "The remaining notes are on the crystal's structure and ground state.", "Its volume ends 6% smaller than in the measured structure from which it began. The calculation leaves out thermal and zero-point expansion."]}, "run_times": {"this_property": ["r²SCAN single point, 2 runs (74 atoms): 24 s (18 k-points) and 46 s (72 k-points) on 16 vCPUs (Intel Xeon).", "r²SCAN single point with band energies, 2 runs (74 atoms, 18 k-points): 23 s (bands at 70 k-points) and 43 s (bands at 31 k-points) on 16 vCPUs (Intel Xeon).", "r²SCAN+SOC single point with band energies (74 atoms, 18 k-points, with a search for the band edges over many further k-points): 64 s on 16 vCPUs (Intel Xeon).", "Together these used 53 vCPU-minutes."]}}